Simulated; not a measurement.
{"material": "amorphous Y₀.₈Sc₀.₂O₀.₉₁N₀.₃₉ on 4H-SiC", "family": "amorphous insulators on GaN and silicon carbide", "design": {"channel": "4H-SiC", "host": "Y", "guest": "Sc", "share": 0.2, "nitrogen": 0.3}, "what": "one cell of amorphous Y₀.₈Sc₀.₂O₀.₉₁N₀.₃₉", "formula": "Sc9Y36N17O42", "method": "Quenched from the melt with the learned potential PET-MAD, which also gave the vibrations, and relaxed with its cell in r²SCAN (our DFT code). The gap with vibrations is from one snapshot, so its difference from the gap at rest is noisy. A gap is at Γ. It passes over one filled level for every 20 anions, and up to as many empty ones that are spread over fewer than ten atoms. The optical permittivity is from r²SCAN in VASP.", "check_against_measurements": {"summary": "Barriers for holes were compared with 18 photoemission values from three groups, mostly of simple oxides on GaN. A change of insulator within one group's values was 0.63 eV off, against 1.03 eV for predicting no change, but among the metal oxides alone it was hardly better than predicting no change. Barriers for electrons failed the same check (1.6 eV off, no better than no change), and oxynitrides, the interface's own dipole and the other properties are unchecked.", "properties": {"barrier for holes": {"bar": "missed, with an error in a change of 0.63 eV, where 0.5 was allowed and predicting no change gives 1.03", "least_change_taken_as_resolved": "0.65 eV"}}, "failed": {"barrier for electrons": "an error in a change of 1.63 eV, against a bar of 0.50 and 1.60 for predicting no change"}}, "known_limit": "Against 12 measured cases on GaN and SiC, ten of this method's conduction edges were within about 0.8 eV, as often high as low. MgO's was about 3 eV too low, and that of an oxide of Al and Ti 1.5 eV too high. So a change in the barrier for electrons between insulators was no better than predicting none.", "caveats": ["By our own rule, a cell is partly crystallised if its cations' strongest Bragg peak is over half a perfect crystal's. Glassy ones have 0.15 to 0.4 of it, and some lie between.", "The hybrid's gaps of these glasses can miss those of real films by about 2 eV either way. Silica's is 9.9 eV against a measured 8.9 (Afanas'ev and Stesmans, 2000), and MgO's barriers on GaN are 2.3 eV for holes and 0.1 for electrons, against a measured 1.2 and 2.8 (Supardan and colleagues, 2019)."], "quench_ps": 13.8, "partly_crystallised": false, "density_g_cm3": 4.489, "optical_permittivity_zz": 4.431, "gap_ev": {"r2scan": 2.679, "hse06": 3.407, "dielectric_dependent_pbe0": 3.946, "dielectric_dependent_pbe0_with_vibrations": 3.74}, "cations": {"Sc": {"anions_around": 4.667, "median_bond_angstrom": 2.073}, "Y": {"anions_around": 5.556, "median_bond_angstrom": 2.299}}, "largest_force_left_ev_angstrom": 0.035, "structure_from_learned_potential": {"lattice_angstrom": [[11.893, 0.0, 0.0], [0.0, 11.893, 0.0], [0.0, 0.0, 11.893]], "sites_fractional": [["N", 0.654, 0.2242, 0.5484], ["O", 0.2133, 0.2511, 0.156], ["Y", 0.6677, 0.8191, 0.0787], ["O", 0.7294, 0.9153, 0.583], ["Sc", 0.2685, 0.9487, 0.4778], ["Y", 0.496, 0.1651, 0.438], ["O", 0.3819, 0.0555, 0.552], ["O", 0.069, 0.6563, 0.4476], ["Y", 0.3119, 0.1599, 0.69], ["O", 0.8472, 0.5823, 0.5556], ["O", 0.7674, 0.7428, 0.4268], ["Y", 0.0379, 0.1009, 0.8835], ["Y", 0.2456, 0.4232, 0.5222], ["Y", 0.0213, 0.6081, 0.1217], ["O", 0.5728, 0.9073, 0.9454], ["Y", 0.8149, 0.4023, 0.6253], ["Y", 0.7577, 0.2457, 0.3682], ["N", 0.9235, 0.879, 0.2901], ["Y", 0.5388, 0.959, 0.622], ["O", 0.5614, 0.9882, 0.4326], ["Y", 0.3293, 0.301, 0.0063], ["Y", 0.5245, 0.7527, 0.852], ["Sc", 0.038, 0.9249, 0.6706], ["Sc", 0.9276, 0.7235, 0.3657], ["O", 0.8132, 0.9004, 0.0076], ["Y", 0.2244, 0.6832, 0.3498], ["O", 0.1286, 0.913, 0.8155], ["O", 0.3898, 0.4115, 0.1644], ["Y", 0.7467, 0.5615, 0.8669], ["O", 0.1985, 0.4225, 0.9489], ["O", 0.329, 0.8982, 0.1411], ["Y", 0.9929, 0.2399, 0.1341], ["O", 0.6599, 0.4277, 0.0048], ["Sc", 0.2918, 0.863, 0.7507], ["O", 0.3344, 0.5604, 0.4173], ["N", 0.8958, 0.588, 0.2664], ["Y", 0.9994, 0.4278, 0.3696], ["Sc", 0.5519, 0.3642, 0.8796], ["O", 0.0197, 0.2251, 0.3335], ["O", 0.0392, 0.4237, 0.1633], ["O", 0.3154, 0.1213, 0.9726], ["Sc", 0.0552, 0.2369, 0.6097], ["Sc", 0.0815, 0.7493, 0.8529], ["N", 0.0574, 0.4129, 0.5624], ["Y", 0.4764, 0.4419, 0.3408], ["O", 0.5211, 0.2327, 0.9928], ["N", 0.7012, 0.7395, 0.7829], ["Y", 0.2868, 0.5441, 0.8298], ["N", 0.056, 0.0603, 0.0771], ["O", 0.8956, 0.4983, 0.7628], ["N", 0.6398, 0.0567, 0.7607], ["N", 0.5649, 0.5446, 0.492], ["Y", 0.7534, 0.9243, 0.8356], ["Y", 0.8145, 0.0841, 0.6075], ["Y", 0.2404, 0.0611, 0.1256], ["O", 0.383, 0.9997, 0.7692], ["N", 0.8032, 0.2821, 0.1806], ["Y", 0.5128, 0.4156, 0.6185], ["Y", 0.8006, 0.4672, 0.1419], ["Y", 0.9661, 0.9009, 0.1041], ["N", 0.0694, 0.7628, 0.0193], ["O", 0.0028, 0.0512, 0.5574], ["N", 0.3511, 0.8129, 0.4109], ["Y", 0.6224, 0.2856, 0.1365], ["Y", 0.0157, 0.4291, 0.8883], ["N", 0.2087, 0.6154, 0.1747], ["O", 0.2147, 0.2325, 0.5372], ["O", 0.9806, 0.2618, 0.948], ["O", 0.8132, 0.0771, 0.4159], ["O", 0.8923, 0.2419, 0.6614], ["Y", 0.4323, 0.6705, 0.5317], ["N", 0.6303, 0.4917, 0.2349], ["Y", 0.9912, 0.0392, 0.3709], ["Sc", 0.6258, 0.2197, 0.7127], ["O", 0.911, 0.0061, 0.7704], ["Y", 0.523, 0.5353, 0.083], ["N", 0.6585, 0.4109, 0.75], ["Y", 0.2554, 0.7568, 0.0557], ["O", 0.9675, 0.7704, 0.6932], ["O", 0.1938, 0.8776, 0.6084], ["O", 0.8984, 0.5367, 0.9923], ["Y", 0.4452, 0.9232, 0.2878], ["O", 0.6128, 0.8706, 0.239], ["O", 0.4116, 0.3312, 0.4778], ["Y", 0.4893, 0.071, 0.8989], ["O", 0.1091, 0.5885, 0.7936], ["O", 0.1729, 0.0247, 0.3594], ["O", 0.1357, 0.1848, 0.7509], ["N", 0.3014, 0.7305, 0.8708], ["Y", 0.7874, 0.7436, 0.6213], ["O", 0.5797, 0.2631, 0.3089], ["N", 0.6068, 0.6681, 0.9956], ["Sc", 0.2147, 0.438, 0.1845], ["O", 0.1904, 0.3986, 0.3465], ["O", 0.4296, 0.4651, 0.9277], ["Y", 0.7261, 0.9147, 0.3807], ["O", 0.8247, 0.3983, 0.4305], ["O", 0.4505, 0.7993, 0.6715], ["N", 0.4586, 0.2589, 0.757], ["Y", 0.2195, 0.2081, 0.3493], ["O", 0.355, 0.523, 0.6538], ["Y", 0.7267, 0.5614, 0.3948], ["Y", 0.0174, 0.5871, 0.6265], ["O", 0.375, 0.1019, 0.2945]]}, "structure_after_r2scan": {"lattice_angstrom": [[11.683, 0.034, 0.049], [0.034, 11.887, 0.029], [0.049, 0.029, 12.029]], "sites_fractional": [["N", 0.6558, 0.2317, 0.5479], ["O", 0.2127, 0.2478, 0.1538], ["Y", 0.6424, 0.8242, 0.0799], ["O", 0.7236, 0.9065, 0.5848], ["Sc", 0.267, 0.9443, 0.4832], ["Y", 0.4981, 0.1683, 0.4422], ["O", 0.3779, 0.0553, 0.5536], ["O", 0.0726, 0.6373, 0.4388], ["Y", 0.3127, 0.1632, 0.6911], ["O", 0.8501, 0.5828, 0.5459], ["O", 0.7604, 0.7419, 0.4227], ["Y", 0.0361, 0.0985, 0.8832], ["Y", 0.2442, 0.4222, 0.5236], ["Y", 0.0329, 0.6055, 0.1162], ["O", 0.577, 0.9138, 0.9336], ["Y", 0.824, 0.4, 0.6137], ["Y", 0.7644, 0.2449, 0.3652], ["N", 0.9286, 0.8753, 0.2942], ["Y", 0.5366, 0.9609, 0.6231], ["O", 0.561, 0.9909, 0.4366], ["Y", 0.3307, 0.2991, 0.0037], ["Y", 0.5102, 0.7564, 0.856], ["Sc", 0.0308, 0.9183, 0.6719], ["Sc", 0.9272, 0.7206, 0.3682], ["O", 0.8081, 0.8783, 0.0105], ["Y", 0.2285, 0.6846, 0.3448], ["O", 0.1263, 0.9157, 0.814], ["O", 0.3988, 0.4001, 0.1618], ["Y", 0.7596, 0.5471, 0.8564], ["O", 0.2007, 0.4198, 0.9411], ["O", 0.3257, 0.9012, 0.1515], ["Y", 0.9927, 0.2387, 0.1337], ["O", 0.662, 0.4516, 0.9984], ["Sc", 0.2898, 0.8683, 0.7465], ["O", 0.3335, 0.5612, 0.42], ["N", 0.8985, 0.5925, 0.2602], ["Y", 0.0039, 0.4438, 0.3698], ["Sc", 0.5564, 0.3662, 0.8793], ["O", 0.0187, 0.2161, 0.3292], ["O", 0.0429, 0.422, 0.1711], ["O", 0.3168, 0.1213, 0.9702], ["Sc", 0.0537, 0.2329, 0.6097], ["Sc", 0.1081, 0.7518, 0.8699], ["N", 0.0511, 0.4097, 0.5656], ["Y", 0.4752, 0.4448, 0.3446], ["O", 0.5279, 0.2373, 0.9934], ["N", 0.6948, 0.7224, 0.7992], ["Y", 0.288, 0.5447, 0.8268], ["N", 0.05, 0.0573, 0.0746], ["O", 0.9019, 0.4959, 0.7528], ["N", 0.6481, 0.0577, 0.7548], ["N", 0.5669, 0.5469, 0.4926], ["Y", 0.754, 0.913, 0.8391], ["Y", 0.8123, 0.0764, 0.6094], ["Y", 0.236, 0.0592, 0.1197], ["O", 0.3855, 0.0034, 0.7679], ["N", 0.799, 0.2833, 0.1779], ["Y", 0.5192, 0.4155, 0.6177], ["Y", 0.805, 0.4675, 0.1378], ["Y", 0.9641, 0.8946, 0.1069], ["N", 0.0867, 0.7651, 0.0317], ["O", 0.0045, 0.0476, 0.5601], ["N", 0.3541, 0.8122, 0.4138], ["Y", 0.6133, 0.2962, 0.1442], ["Y", 0.0221, 0.4226, 0.8786], ["N", 0.2245, 0.6063, 0.1754], ["O", 0.2144, 0.2312, 0.5363], ["O", 0.9825, 0.2611, 0.9491], ["O", 0.8128, 0.0747, 0.4192], ["O", 0.8872, 0.2359, 0.6623], ["Y", 0.4287, 0.6709, 0.5348], ["N", 0.629, 0.4962, 0.2305], ["Y", 0.9935, 0.0349, 0.3743], ["Sc", 0.6385, 0.2232, 0.7115], ["O", 0.909, 0.0026, 0.773], ["Y", 0.5102, 0.5372, 0.0832], ["N", 0.6668, 0.4098, 0.7493], ["Y", 0.2941, 0.7493, 0.0629], ["O", 0.9477, 0.7721, 0.6673], ["O", 0.1898, 0.8681, 0.6092], ["O", 0.9091, 0.5293, 0.9879], ["Y", 0.4425, 0.9336, 0.292], ["O", 0.6158, 0.9019, 0.2317], ["O", 0.4143, 0.3346, 0.4837], ["Y", 0.4953, 0.0803, 0.8916], ["O", 0.1088, 0.5924, 0.7949], ["O", 0.1778, 0.0195, 0.3618], ["O", 0.1344, 0.1901, 0.752], ["N", 0.293, 0.7363, 0.8651], ["Y", 0.7674, 0.732, 0.6192], ["O", 0.5812, 0.2698, 0.3153], ["N", 0.4954, 0.7109, 0.0371], ["Sc", 0.2192, 0.4308, 0.1892], ["O", 0.1962, 0.3941, 0.3489], ["O", 0.4317, 0.4683, 0.9239], ["Y", 0.7253, 0.9158, 0.38], ["O", 0.8284, 0.4003, 0.4225], ["O", 0.4504, 0.8, 0.6738], ["N", 0.4652, 0.2569, 0.7615], ["Y", 0.2181, 0.2039, 0.3498], ["O", 0.3558, 0.5228, 0.6538], ["Y", 0.7257, 0.5622, 0.3872], ["Y", 0.0178, 0.5929, 0.6275], ["O", 0.3801, 0.1107, 0.298]]}, "run_times": ["r²SCAN and HSE06 on the channel's crystal in our DFT code (8 atoms): 8 s on 16 vCPUs (Intel Xeon).", "melt, quench and vibrations of the glass with PET-MAD, 6 runs (104 atoms): 663 to 1,874 s each on 4 vCPUs (AMD EPYC, Intel Xeon).", "r²SCAN relaxation of the glass in our DFT code, 6 runs (104 atoms): 215 to 1,528 s each on 16 vCPUs (Intel Xeon).", "levels of the glass in our DFT code, once with HSE06 and twice with dielectric-dependent PBE0, 6 runs (104 atoms): 352 to 509 s each on 16 vCPUs (Intel Xeon).", "melt and quench of the insulator on the channel with PET-MAD, 10 runs (273 atoms): 1,063 to 1,274 s each on 16 vCPUs (AMD EPYC, Intel Xeon).", "r²SCAN relaxation of the stack in our DFT code, 10 runs (369 atoms): 383 to 581 s each on 16 vCPUs (Intel Xeon)."]}